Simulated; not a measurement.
{"property": "formation energy and charge levels of a defect in a 2D semiconductor or insulator", "host": "monolayer HfSe₂ (1T)", "formula": "HfSe2", "defect": "Sn on a site of Se", "symbol": "Sn_Se", "series": ["Atoms on a site of Se, in monolayer HfSe₂, with what is put in changing", "Monolayers with Sn on the site of an anion, with the host changing"], "method": "Plane-wave PAW DFT in our DFT code, on a free-standing monolayer that repeats only in its plane, with no symmetry and no vibrations. r²SCAN+rVV10 made 105 rough relaxations in a cell of 36 sites at one k-point, from different sites, remade bonds, random moves and net spins, and from the lowest neutral shapes among 120 relaxations in a learned potential. The search had no starts from the learned potential PET-MAD. In 3,051 other cases its starts gave a neutral form over 0.1 eV (4% of a typical gap) below the other first starts' in 1.0%, and such a form of another defect in 2.4%. That test covered only neutral states. r²SCAN+rVV10 relaxed the lowest few at each charge in the main cell of 108 sites at Γ, and HSE06, which has no dispersion here, relaxed the lowest few of those, and each charge's shape at the next. r²SCAN+rVV10 also tried HSE06's lowest. rev-vdW-DF2 relaxed only r²SCAN+rVV10's lowest, or failing that HSE06's. Each of these three functionals has its own lattice, which is held. Forces were brought under 0.025 eV/Å. The charges from −2 to +2 were tried. The screened hybrid is a single point on HSE06's structure. It is r²SCAN with a share of exact exchange that follows the sheet's calculated screening, from 8% at short range to 100% at long range. Spin–orbit coupling is only in the values that name it, which are single points with any moment along the normal. Each listed charge's lowest state in the main cell was tested by our DFT code's search for lower electronic states. A charged cell is corrected to a lone defect by our own form of the dielectric-slab correction (after Komsa and others, Phys. Rev. X 4, 031044), with r²SCAN+rVV10's static polarisabilities and the far atoms' potentials.", "lab_check_and_known_error": "This kind missed its lab check for levels, sites and ionisation energies, and passed it for the type of doping. The levels were measured by tunnelling in Mo and W dichalcogenides on substrates, while these sheets are free, and are themselves uncertain by 0.1 to 0.35 eV. With spin–orbit shifts added, HSE06's one-electron levels missed 21 measured depths by 0.30 eV on average (14% of the gap, against a mark of 10%), mostly by being shallower, and ordered 87% of clearly different pairs rightly. Its charge transition levels missed 12 by 0.29 eV (15%), the screened hybrid's by 0.27 (14%), and both ordered only 55% rightly. HSE06 had the measured type of doping in 24 of 26 cases, and the site, shape or spin in 10 of 14, some of them measured on thicker crystals, and two hosts' ionisation energies missed by 3% on average. Before doubtful measurements were set aside those were 25 of 29, 10 of 15 and, for three hosts, 6%. No formation energy was checked against a measurement. In r²SCAN+rVV10, and mostly in Mo and W dichalcogenides, a cell about twice as large moved formation energies and levels by 0.02 eV on average (under 1% of the mean energy or gap), though a shallow carrier's can move by 0.2. In that functional VASP repeated 49 formation energies to 0.02 eV on average (0.7% of their mean size), and 99 levels to under 0.01 eV (0.3% of the gap). In 59 cases from across this kind, a search with three times the starts found an HSE06 state that was over 0.1 eV lower (4% of a typical gap) at 10 of 195 charges, by up to 0.85 eV, though at none in a Mo or W dichalcogenide.", "definitions": "A defect counts as named while its guests stay near their sites and no other atom leaves its own by most of a bond. Other defects of the same atoms, such as swaps, weren't searched in full. Charge transition levels are thermodynamic, between the lowest shapes and spins found at each charge, and include the weakly screened energy of charging a sheet in vacuum. Of the band gaps, only the screened hybrid's and G₀W₀'s have that energy too, so a level just beyond another method's edge (a negative depth) can be inside a free sheet's gap. The screened hybrid's depths can be a few tenths of an eV too large, as its gap is mostly wider than G₀W₀'s and lacks spin–orbit coupling. A substrate or a dielectric would narrow the gap, and make donors and acceptors shallower. A carrier spreads over the cell if its mean weight on the outer half of the atoms is over 60% of that on all. A charge that is only such a carrier isn't counted, and a method that doesn't hold a charge has no value for its levels. A defect that is positive at mid-gap acts as a donor, and one that is negative as an acceptor, while a neutral one may still be a deep trap. There two charges are given where a level lies within 0.1 eV, and a neutral defect's spread carrier counts as given up. The screening length is 2π times the in-plane polarisability. One-electron levels are Kohn–Sham eigenvalues above that method's valence band, aligned by the far atoms with no charge correction. They're among the ten bands on either side of the last filled one, less those that spread over the cell. Without spin or spin–orbit coupling each holds two electrons. HSE06's solid reservoirs have r²SCAN+rVV10's cells, which are scaled to its own minimum unless they hold layers, chains or molecules. In a limit that is rich in one of the host's elements, the monolayer sets the other's, and no further compound is considered. A method in which the monolayer is unstable against its elements has no such limits. Heights count from the bent sheet, and nearest atoms are in Å from the defect's middle, with z along the normal. Moments are Hirshfeld's. A small v is a vacancy.", "notes": ["Sn_Se(0) has another spin within 0.05 eV in HSE06, so its spin is undecided.", "In the screened hybrid the charge -2 is stable over less than 0.15 eV, which is within the method's error."], "host_values": {"lattice_constants_Å": {"HSE06": [3.771], "r²SCAN+rVV10": [3.755], "rev-vdW-DF2": [3.75]}, "bonds_in_HSE06_Å": {"Hf–Se": [2.68]}, "band_gap_eV": {"HSE06": 1.36, "screened hybrid": 2.06, "r²SCAN+rVV10": 0.95, "rev-vdW-DF2": 0.57, "r²SCAN+rVV10 with spin–orbit coupling": 0.78, "G₀W₀ from r²SCAN, on HSE06's structure": 2.03}, "valence_band_from_the_vacuum_eV": {"HSE06": -6.14, "screened hybrid": -6.49, "r²SCAN+rVV10": -5.9, "rev-vdW-DF2": -5.69, "r²SCAN+rVV10 with spin–orbit coupling": -5.71}, "static_screening_length_in_r²SCAN+rVV10_Å": 133.8, "formation_energy_eV_per_formula_unit": {"HSE06": -4.65, "r²SCAN+rVV10": -4.4, "rev-vdW-DF2": -3.82}}, "formation_energy_when_neutral_eV": {"caution": "Some of these results are doubtful; see the notes after them.", "from α-Sn and solid Se (P3_121)": {"HSE06": 4.17, "r²SCAN+rVV10": 3.96, "rev-vdW-DF2": 3.04}, "on the two limits": "They are lower bounds, since a guest's own compounds with the host's elements may form first, which can raise them by several eV.", "Hf-rich, with Sn from α-Sn": {"HSE06": 1.84, "r²SCAN+rVV10": 1.76, "rev-vdW-DF2": 1.13}, "Se-rich, with Sn from α-Sn": {"HSE06": 4.17, "r²SCAN+rVV10": 3.96, "rev-vdW-DF2": 3.04}, "notes_on_the_results": {"caution": ["A carrier spreads over the cell, so this value depends on the cell's size. In r²SCAN+rVV10 it moves by +0.30 eV from Γ to the zone's boundary."]}}, "charge_with_the_Fermi_level_at_mid_gap": {"HSE06": "+2", "screened hybrid": "+2", "r²SCAN+rVV10": "+2 or +1", "rev-vdW-DF2": "+1"}, "charges_stable_within_the_gap": {"HSE06": [2, 1, 0], "screened hybrid": [2, 1, 0, -1, -2]}, "charge_transition_levels": [{"transition": "(+2/+1)", "caution": "Some of these results are doubtful; see the notes after them.", "from_the_vacuum_eV": {"HSE06": -5.3, "screened hybrid": -5.3, "r²SCAN+rVV10": -5.43, "rev-vdW-DF2": -5.59, "r²SCAN+rVV10 with spin–orbit coupling": -5.41}, "above_the_valence_band_eV": {"HSE06": 0.84, "screened hybrid": 1.19, "r²SCAN+rVV10": 0.47, "rev-vdW-DF2": 0.1, "r²SCAN+rVV10 with spin–orbit coupling": 0.3}, "below_the_conduction_band_eV": {"HSE06": 0.52, "screened hybrid": 0.87, "r²SCAN+rVV10": 0.48, "rev-vdW-DF2": 0.47, "r²SCAN+rVV10 with spin–orbit coupling": 0.48}, "notes_on_the_results": {"caution": ["A carrier spreads over the cell, so this is a shallow, band-like level whose depth is mostly set by the cell's size, above all in the screened hybrid. In r²SCAN+rVV10 it moves by +0.07 eV from Γ to the zone's boundary."]}}, {"transition": "(+1/0)", "caution": "Some of these results are doubtful; see the notes after them.", "from_the_vacuum_eV": {"HSE06": -5.0, "screened hybrid": -4.99, "r²SCAN+rVV10": -5.13, "rev-vdW-DF2": -5.31, "r²SCAN+rVV10 with spin–orbit coupling": -5.12}, "above_the_valence_band_eV": {"HSE06": 1.14, "screened hybrid": 1.5, "r²SCAN+rVV10": 0.76, "rev-vdW-DF2": 0.39, "r²SCAN+rVV10 with spin–orbit coupling": 0.59}, "below_the_conduction_band_eV": {"HSE06": 0.22, "screened hybrid": 0.56, "r²SCAN+rVV10": 0.19, "rev-vdW-DF2": 0.18, "r²SCAN+rVV10 with spin–orbit coupling": 0.19}, "notes_on_the_results": {"caution": ["A carrier spreads over the cell, so this is a shallow, band-like level whose depth is mostly set by the cell's size, above all in the screened hybrid. In r²SCAN+rVV10 it moves by +0.02 eV from Γ to the zone's boundary."]}}, {"transition": "(0/-1)", "caution": "Some of these results are doubtful; see the notes after them.", "from_the_vacuum_eV": {"HSE06": -4.69, "screened hybrid": -4.95, "r²SCAN+rVV10": -4.63, "r²SCAN+rVV10 with spin–orbit coupling": -4.67}, "above_the_valence_band_eV": {"HSE06": 1.45, "screened hybrid": 1.54, "r²SCAN+rVV10": 1.27, "r²SCAN+rVV10 with spin–orbit coupling": 1.05}, "below_the_conduction_band_eV": {"HSE06": -0.08, "screened hybrid": 0.51, "r²SCAN+rVV10": -0.31, "r²SCAN+rVV10 with spin–orbit coupling": -0.26}, "notes_on_the_results": {"caution": ["A carrier spreads over the cell at one of the two charges, so this value depends on the cell's size. In r²SCAN+rVV10 it moves by -0.34 eV from Γ to the zone's boundary. At the charge -1 the carrier is lower when spread over the cell in r²SCAN+rVV10, where a higher state that holds it is counted."]}}, {"transition": "(-1/-2)", "caution": "Some of these results are doubtful; see the notes after them.", "from_the_vacuum_eV": {"HSE06": -4.45, "screened hybrid": -4.48, "r²SCAN+rVV10": -4.47, "r²SCAN+rVV10 with spin–orbit coupling": -4.46}, "above_the_valence_band_eV": {"HSE06": 1.69, "screened hybrid": 2.01, "r²SCAN+rVV10": 1.43, "r²SCAN+rVV10 with spin–orbit coupling": 1.25}, "below_the_conduction_band_eV": {"HSE06": -0.33, "screened hybrid": 0.04, "r²SCAN+rVV10": -0.48, "r²SCAN+rVV10 with spin–orbit coupling": -0.47}, "notes_on_the_results": {"caution": ["At the charge -1 the carrier is lower when spread over the cell in r²SCAN+rVV10, where a higher state that holds it is counted. At the charge -2 the carrier is lower when spread over the cell in r²SCAN+rVV10, where a higher state that holds it is counted."]}}], "agreement_of_the_methods": "HSE06, r²SCAN+rVV10 and rev-vdW-DF2 agree on the sign of the formation energy from the elements, and span 1.13 eV, or 27% of the largest. HSE06, screened hybrid, r²SCAN+rVV10 and rev-vdW-DF2 disagree on its charge at mid-gap, though a level lies close to there. From the vacuum, the 4 functionals' (+2/+1) levels span 0.29 eV, or 21% of HSE06's gap. From the vacuum, the 4 functionals' (+1/0) levels span 0.32 eV, or 23% of HSE06's gap. From the vacuum, the 3 functionals' (0/-1) levels span 0.32 eV, or 23% of HSE06's gap. From the vacuum, the 3 functionals' (-1/-2) levels span 0.03 eV, or 2% of HSE06's gap.", "states": [{"charge": 2, "method": "HSE06", "net_spin_μB": 0, "structure": "One Sn lies 0.88 Å outwards and 1.12 Å sideways from a site of Se, with 2 Se at 2.83 Å and 2 Hf at 3.35 Å. From it, that site's other neighbours are 1 Hf at 4.34 Å. The sheet bends by 0.3 Å across the cell.", "Bader_charges_e": ["Sn +0.35"], "one_electron_levels_in_the_gap_eV": {"HSE06": ["0.18: filled, 41% on Sn, 31% on Hf, 28% on Se"], "r²SCAN+rVV10 with spin–orbit coupling": []}, "charge_correction_eV": 1.81, "nearest_atoms": ["Sn 0.48 -0.28 2.16", "Se 1.33 -2.84 1.29", "Se 3.13 0.27 1.29", "Hf -2.55 1.47 -0.40", "Hf 1.49 1.41 -0.55", "Hf -0.47 -2.00 -0.56", "Se 1.34 3.34 1.29", "Se -2.22 -2.83 1.29", "Se -2.32 3.42 1.35", "Se -4.12 0.30 1.35", "Se -0.53 2.46 -1.82", "Se -2.39 -0.76 -1.82", "Hf 3.32 -1.92 -0.31"], "next_states_found": [{"higher_by_eV": {"HSE06": 0.04}, "net_spin_μB": 0, "structure": "One Sn lies 0.84 Å outwards and 1.01 Å sideways from a site of Se, with 2 Se at 2.85 Å and 1 Hf at 3.14 Å. From it, that site's other neighbours are 2 Hf at 3.89 Å. The sheet bends by 0.4 Å across the cell."}]}, {"charge": 1, "method": "HSE06", "net_spin_μB": 1, "structure": "One Sn lies 0.83 Å outwards and 1.09 Å sideways from a site of Se, with 2 Se at 2.84 Å and 2 Hf at 3.31 Å. From it, that site's other neighbours are 1 Hf at 4.30 Å. The sheet bends by 0.3 Å across the cell.", "Bader_charges_e": ["Sn +0.30"], "electrons_spread_over_the_cell": 1, "one_electron_levels_in_the_gap_eV": {"HSE06": ["0.12: up, filled, 41% on Sn, 30% on Hf, 29% on Se", "0.13: down, filled, 42% on Sn, 30% on Hf, 28% on Se"], "r²SCAN+rVV10 with spin–orbit coupling": []}, "charge_correction_eV": 0.49, "nearest_atoms": ["Sn 0.47 -0.28 2.12", "Se 1.35 -2.85 1.30", "Se 3.15 0.26 1.31", "Hf -2.54 1.47 -0.41", "Hf 1.51 1.40 -0.55", "Hf -0.45 -2.00 -0.55", "Se -2.20 -2.83 1.28", "Se 1.35 3.33 1.29", "Se -2.31 3.41 1.35", "Se -4.10 0.30 1.35", "Se -0.51 2.45 -1.83", "Se -2.37 -0.77 -1.83", "Hf 3.35 -1.93 -0.30"], "next_states_found": [{"higher_by_eV": {"HSE06": 0.37}, "net_spin_μB": 3, "structure": "One Sn lies 0.42 Å outwards from a site of Se, with 3 Hf at 3.13 Å."}]}, {"charge": 0, "method": "HSE06", "net_spin_μB": 2, "structure": "One Sn lies 0.82 Å outwards and 1.09 Å sideways from a site of Se, with 2 Se at 2.84 Å and 2 Hf at 3.30 Å. From it, that site's other neighbours are 1 Hf at 4.30 Å. The sheet bends by 0.3 Å across the cell.", "largest_moments_μB": ["Hf 0.06", "Hf 0.06", "Hf 0.06", "Hf 0.06", "Hf 0.05", "Hf 0.05", "Hf 0.05"], "Bader_charges_e": ["Sn +0.26"], "electrons_spread_over_the_cell": 2, "one_electron_levels_in_the_gap_eV": {"HSE06": ["0.08: up, filled, 41% on Sn, 30% on Se, 29% on Hf", "0.09: down, filled, 43% on Sn, 29% on Hf, 28% on Se"], "r²SCAN+rVV10 with spin–orbit coupling": []}, "nearest_atoms": ["Sn 0.47 -0.27 2.12", "Se 1.35 -2.86 1.33", "Se 3.15 0.26 1.32", "Hf -0.45 -2.01 -0.53", "Hf -2.55 1.47 -0.39", "Hf 1.51 1.39 -0.53", "Se 1.35 3.33 1.30", "Se -2.21 -2.84 1.30", "Se -2.31 3.41 1.36", "Se -4.11 0.29 1.36", "Se -0.51 2.44 -1.81", "Se -2.37 -0.78 -1.81", "Hf 3.34 -1.93 -0.28"], "next_states_found": [{"higher_by_eV": {"HSE06": 0.01}, "net_spin_μB": 2, "structure": "One Sn lies 0.60 Å outwards from a site of Se, with 3 Hf at 3.10 and 3.12 (×2) Å."}, {"higher_by_eV": {"HSE06": 0.01}, "net_spin_μB": 0, "structure": "One Sn lies 0.80 Å outwards and 1.07 Å sideways from a site of Se, with 2 Se at 2.85 Å and 2 Hf at 3.27 Å. From it, that site's other neighbours are 1 Hf at 4.28 Å. The sheet bends by 0.3 Å across the cell."}]}, {"charge": -1, "method": "HSE06", "net_spin_μB": 1, "structure": "One Sn lies 0.51 Å outwards and 0.05 Å sideways from a site of Se, with 3 Hf at 2.87 and 2.98 (×2) Å.", "largest_moments_μB": ["Sn 0.47", "Hf 0.17", "Hf 0.05", "Hf 0.05"], "Bader_charges_e": ["Sn -0.66"], "one_electron_levels_in_the_gap_eV": {"HSE06": ["0.30: up, filled, 46% on Sn, 28% on Hf, 26% on Se", "0.54: up, filled, 39% on Se, 30% on Hf, 30% on Sn", "0.72: up, filled, 36% on Hf, 34% on Se, 30% on Sn", "0.48: down, filled, 40% on Sn, 33% on Hf, 26% on Se", "0.85: down, filled, 39% on Hf, 31% on Se, 30% on Sn"], "r²SCAN+rVV10 with spin–orbit coupling": ["0.05: filled", "0.16: filled", "0.29: filled", "0.50: filled", "0.58: filled"]}, "charge_correction_eV": 0.44, "nearest_atoms": ["Sn 0.00 0.00 2.09", "Hf 0.00 -2.08 0.11", "Hf 1.87 0.99 0.00", "Hf -1.87 0.99 -0.01", "Se 1.87 3.19 1.57", "Se -1.88 3.19 1.57", "Se -1.91 -3.30 1.60", "Se 1.91 -3.30 1.60", "Se 0.00 2.13 -1.56", "Se 1.90 -1.17 -1.55", "Se -1.91 -1.17 -1.55", "Se -3.82 -0.05 1.57", "Se 3.82 -0.05 1.57"]}, {"charge": -2, "method": "HSE06", "net_spin_μB": 0, "structure": "One Sn lies 0.44 Å outwards from a site of Se, with 3 Hf at 2.81 Å.", "Bader_charges_e": ["Sn -0.94"], "one_electron_levels_in_the_gap_eV": {"HSE06": ["0.52: filled, 38% on Sn, 36% on Hf, 26% on Se", "0.82 (×2): filled, 39% on Hf, 33% on Sn, 28% on Se"], "r²SCAN+rVV10 with spin–orbit coupling": ["0.21 (×2): filled", "0.50 (×2): filled", "0.60 (×2): filled"]}, "charge_correction_eV": 1.78, "nearest_atoms": ["Sn 0.00 0.00 2.12", "Hf 1.80 1.04 0.22", "Hf 0.00 -2.07 0.22", "Hf -1.79 1.04 0.22", "Se 1.90 -1.09 -1.42", "Se 0.01 2.19 -1.42", "Se -1.89 -1.09 -1.43", "Se -1.91 3.34 1.67", "Se 1.94 -3.32 1.67", "Se 3.85 -0.01 1.68", "Se 1.91 3.34 1.68", "Se -1.94 -3.32 1.67", "Se -3.85 -0.01 1.67"]}], "lowest_neutral_shapes_of_the_search": [{"method": "r²SCAN+rVV10, roughly, in the small cell", "above_the_lowest_eV": 0.0, "net_spin_μB": 2, "structure": "One Sn lies 0.61 Å outwards from a site of Se, with 3 Hf at 3.12 Å."}, {"method": "r²SCAN+rVV10, roughly, in the small cell", "above_the_lowest_eV": 0.23, "net_spin_μB": 0, "structure": "One Sn lies 0.62 Å outwards and 0.58 Å sideways from a site of Se, with 1 Se at 3.02 Å and 3 Hf at 3.11 (×2) and 3.57 Å."}, {"method": "r²SCAN+rVV10, roughly, in the small cell", "above_the_lowest_eV": 0.31, "net_spin_μB": 0, "structure": "One Sn lies 0.61 Å outwards and 0.35 Å sideways from a site of Se, with 3 Hf at 3.08, 3.10 and 3.31 Å."}, {"method": "r²SCAN+rVV10, roughly, in the small cell", "above_the_lowest_eV": 0.32, "net_spin_μB": 0, "structure": "One Sn lies 0.73 Å outwards and 0.91 Å sideways from a site of Se, with 2 Se at 3.01 Å and 2 Hf at 3.13 Å. From it, that site's other neighbours are 1 Hf at 4.04 Å."}], "run_times": ["r²SCAN+rVV10 single point in our DFT code (36 atoms): 17 s on 4 vCPUs (AMD EPYC).", "r²SCAN+rVV10 rough relaxations of the search, up to eight in turn, in our DFT code, 27 runs (36 atoms): 49 to 1,766 s each on 4 vCPUs (AMD EPYC 9755).", "relaxations with a learned potential, and not DFT (36 atoms): 7 s on one shared H100.", "r²SCAN+rVV10 single point in our DFT code, 7 runs (108 atoms): 53 to 329 s each on 16 vCPUs (AMD EPYC, AMD EPYC 9755, Intel Xeon 6975P-C).", "r²SCAN+rVV10 relaxation in our DFT code, 16 runs (108 atoms): 249 to 847 s each on 16 vCPUs (AMD EPYC 9755, Intel Xeon 6975P-C, Intel Xeon Platinum 8488C).", "HSE06 single point in our DFT code (108 atoms): 14 s on one H200.", "HSE06 relaxation in our DFT code, 17 runs (108 atoms): 15 to 39 s each on one H100.", "HSE06 search for a lower electronic state in our DFT code, 8 runs (108 atoms): 58 to 146 s each on one H100.", "r²SCAN+rVV10 search for a lower electronic state in our DFT code, 7 runs (108 atoms): 646 to 1,813 s each on 16 vCPUs (AMD EPYC 9755).", "screened hybrid single point in our DFT code (108 atoms): 35 s on one H200.", "screened hybrid single point with a search for a lower electronic state in our DFT code, 5 runs (108 atoms): 65 to 247 s each on one H100.", "rev-vdW-DF2 single point in our DFT code (108 atoms): 38 s on 16 vCPUs (AMD EPYC).", "rev-vdW-DF2 relaxation with a search for a lower electronic state in our DFT code, 5 runs (108 atoms): 175 to 948 s each on 16 vCPUs (AMD EPYC 9755, Intel Xeon 6975P-C).", "r²SCAN+rVV10 spin–orbit single point in our DFT code (108 atoms): 21 s on one H100.", "r²SCAN+rVV10 spin–orbit single point with a search for a lower electronic state in our DFT code, 5 runs (108 atoms): 27 to 72 s each on one H100."]}